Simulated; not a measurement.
{"formula": "NaLi2PuCl8", "space_group": "P-1", "property": "orbital make-up of the electronic states", "method": {"name": "r²SCAN+U (U = 1 eV on Pu), with Löwdin's projections of the states", "program": "dft", "known_error": "We haven't tested it with a U on an f shell, and without a U another choice of orbitals often changes a share by 10 to 60% of itself, and typically moves a centre by 0.1 eV, or by 0.3 for an early metal's d and 0.7 for a metal's p."}, "notes": ["The DFT code projects the states on free atoms' orbitals, made orthogonal by Löwdin's method, and our own script averages over energy, so counts and shares are approximate.", "A shell's centre is the mean energy of the middle 80% of its filled states, over all its element's atoms, and its marks are the means around their 10% and 90% points. Its count includes its share of the bonds, so a formally empty shell has one too.", "Energies are from the valence-band top, and states are counted down to −12 eV, or −17 for Pu 6d and Cl 3p. A shell may have gaps between its marks, so its centre is a mean and needn't be a level. Weight in a distant band can pull a mark far out, and the centre too.", "The U lowers the filled states of the shell that it acts on and raises the empty ones, so these figures depend on its size.", "In reality the 5f states of Pu are much changed by spin–orbit coupling and by correlation, which are left out, so their figures are only a rough guide.", "The shares of the highest filled and the lowest empty state are means over any states that are degenerate with them. Those within 0.3 eV can differ, since a flatter band nearby can outweigh that state.", "The rest of the states lies in shells that aren't named, such as most elements' outer s, or in no orbital, as between the atoms. Most metals' empty p shells aren't projected on, so their neighbours' counts and shares take in part of that weight.", "The d shell of Pu is wide enough to take in part of the neighbours' states, so its weight in the filled states can be too high.", "The remaining notes are on the crystal's structure and ground state.", "r²SCAN+U can choose the wrong magnetic order, or give one to a crystal that really has none."], "caution": "The crystal's structure or ground state is in some doubt; see the notes after the results.", "values": {"filled_shells": {"Pu 6d": {"electrons_per_atom": 2.4, "centre_eV": null, "lower_mark_eV": null, "upper_mark_eV": -2.4}, "Pu 5f": {"electrons_per_atom": 4.8, "centre_eV": -2.43, "lower_mark_eV": -3.0, "upper_mark_eV": -1.2}, "Cl 3p": {"electrons_per_atom": 5.4, "centre_eV": -1.67, "lower_mark_eV": -3.1, "upper_mark_eV": -0.3}}, "shares_within_0.3_eV_of_the_valence_band_top_percent": {"Cl 3p": 98, "Pu 5f": 1, "the rest": 1}, "shares_within_0.3_eV_of_the_conduction_band_bottom_percent": {"Pu 5f": 69, "Cl 3p": 29, "the rest": 2}, "shares_of_the_highest_filled_state_percent": {"Cl 3p": 99, "the rest": 1}, "shares_of_the_lowest_empty_state_percent": {"Pu 5f": 63, "Cl 3p": 34, "the rest": 3}, "other_spins_edge_below_the_valence_band_top_eV": 0.03, "other_spins_edge_above_the_conduction_band_bottom_eV": 0.9, "top_and_bottom_have_opposite_spins": false}, "structure": {"cell": {"a": 6.374, "b": 6.565, "c": 8.261, "alpha": 72.97, "beta": 90.15, "gamma": 78.41}, "sites": [["Na", "1a", 0, 0, 0], ["Li", "2i", 0.4598, 0.3602, 0.1632], ["Pu", "1b", 0, 0, 0.5], ["Cl", "2i", 0.1309, 0.218, 0.6652], ["Cl", "2i", 0.1112, 0.242, 0.223], ["Cl", "2i", 0.3644, 0.7475, 0.5485], ["Cl", "2i", 0.3857, 0.7333, 0.0619]], "relaxed_in": "r²SCAN+U (U = 1 eV on Pu)", "starting_structure": "a calculated one from the Alexandria database"}, "ground_state": {"method": "r²SCAN+U", "program": "dft", "energy_above_hull_meV_per_atom": 100, "magnetic_order": "ferromagnetic", "kind_of_order_is_decided_in_this_method": false}, "notes_on_the_results": {"notes": ["Part of Pu 6d lies far down, among the s bands, which pull its lower mark down to −14.4 eV, and can pull its centre too, which comes out at −5.57 eV, so neither is given as a value.", "The remaining notes are on the crystal's structure and ground state.", "The crystal's relaxation moved far from the starting structure.", "The ground state's moments on plutonium are the spins alone, without the orbital moments that spin–orbit coupling brings. The real moments on plutonium, and their order, may be quite different, or they may vanish.", "The magnetic order is undecided, since the lowest states are too close to rank with confidence.", "The gap depends on the order: in r²SCAN+U and on the same k-points, another state, with opposed spins and no net moment, has a gap that is 0.05 eV wider.", "The electrons with a U may settle in several states, and this is the lowest that a search found in this cell."]}, "run_times": {"this_property": ["r²SCAN+U single point with density of states (12 atoms, 100 k-points, 567-point k-mesh for the density of states, spin-polarised): 1.9 min on 16 vCPUs (Intel Xeon)."]}}